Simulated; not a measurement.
{"formula": "Ga2SnGeS6", "space_group": "Fdd2", "property": "relaxed structure and ground state", "method": {"name": "r²SCAN+D3", "program": "dft", "in_general": "The crystal is relaxed with density functional theory in a plane-wave PAW code, using r²SCAN+D3, with spin. That is r²SCAN, a meta-GGA functional, with the D3(BJ) correction for dispersion forces. DFT starts from a learned potential's guess (PET-MAD or PET-OMat) where that lies near the starting structure, and from the starting structure too where the guess goes far. A few collinear magnetic orders are tried wherever a moment survives, and the relaxation keeps the starting symmetry unless such an order lowers it. All this is at 0 K, for perfectly ordered crystals, without zero-point energy, spin–orbit coupling or a Hubbard U. D3 adds an attraction between pairs of atoms, whose strength goes by their elements and their numbers of neighbours. It is used with Becke–Johnson damping and without its three-body term. D4 has one, but its pair terms differ too, since they depend on charges and have other fitted numbers. In the binding between layers, chains or molecules, that difference outweighed the triples in about half of 38 crystals that we compared. For some elements the pairs' strength can change abruptly with the number of neighbours, which put steps of up to 75 meV per atom in the energies of their measured crystals as we scaled the cells. Such steps turned up with Cr, Mn, Fe, Co, Ni, Ge, Mo, Tc, Ru, Pd, In, Sn, W, Re, Tl and Pb, though seldom with some of them."}, "notes": ["The dispersion term of r²SCAN+D3 can change abruptly with an atom's number of neighbours. As we scaled measured crystals' cells, this put steps of up to 5 meV per atom in the energies of some with Ge, and of up to 6 meV per atom in the energies of some with Sn. We didn't check this crystal or its elements' references for such a step. One could make its cell and energy wrong."], "structure": {"cell": {"a": 7.18, "b": 45.401, "c": 11.634}, "sites": [["Ga", "16b", 0.0066, 0.1846, 0], ["Ga", "16b", 0.0258, 0.1334, 0.2306], ["Sn", "16b", 0.0417, 0.3258, 0.101], ["Ge", "8a", 0, 0, 0.3131], ["Ge", "8a", 0, 0, 0.8025], ["S", "16b", -0.0019, 0.0395, 0.2036], ["S", "16b", 0.0137, 0.3695, 0.9241], ["S", "16b", -0.0065, 0.1444, 0.8936], ["S", "16b", 0.0073, 0.2541, 0.1775], ["S", "16b", 0.0163, 0.0392, 0.6869], ["S", "16b", 0.0914, 0.1806, 0.1859]], "relaxed_in": "r²SCAN+D3", "starting_structure": "a calculated one from the Materials Project", "before_relaxation": {"space_group": "Fdd2", "cell": {"a": 7.259, "b": 45.747, "c": 12.06}, "sites": [["Ga", "16b", 0.0099, 0.183, 0], ["Ga", "16b", 0.0344, 0.1339, 0.2278], ["Sn", "16b", 0.0325, 0.3236, 0.0823], ["Ge", "8a", 0, 0, 0.3041], ["Ge", "8a", 0, 0, 0.7956], ["S", "16b", 0.0023, 0.0402, 0.2004], ["S", "16b", 0.0024, 0.3684, 0.9187], ["S", "16b", 0.0046, 0.1435, 0.8942], ["S", "16b", 0.0065, 0.2548, 0.1655], ["S", "16b", 0.0135, 0.0392, 0.6837], ["S", "16b", 0.0911, 0.1813, 0.1804]]}}, "values": {"volume_Å3_per_atom": 23.71, "density_g_per_cm3": 3.66, "formation_energy_eV_per_atom": -0.594, "band_gap_eV": 1.55, "least_direct_gap_eV": 1.55, "magnetic_order": "none"}, "notes_on_the_results": {"notes": ["Relaxed Ga₂SnGeS₆: space group Fdd2, 40 atoms in the primitive cell, 23.71 Å³ per atom, 3.66 g/cm³", "Neighbours: Ga1 and Ga2 have 4 S at 2.21 to 2.33 Å [GaS₄ tetrahedron, angles 97 to 120°]. Sn has 6 S at 2.83 to 3.38 Å [1 more S at 3.51 Å]. Ge1 and Ge2 have 4 S at 2.20 to 2.28 Å [GeS₄ tetrahedron, angles 101 to 119°]. S1 and S5 have 1 Ge at 2.20 to 2.23 Å, 1 Ga at 2.26 to 2.33 Å (Ge–S–Ga 100 to 106°) and 1 Sn at 2.88 to 3.16 Å. S2 has 2 Ga at 2.27 Å (101° apart) and 2 Sn at 2.86 and 3.30 Å. S3 has 2 Ga at 2.21 and 2.25 Å (104° apart). S4 has 2 Ge at 2.28 Å (104° apart) and 1 Sn at 3.38 Å. S6 has 2 Ga at 2.25 Å (104° apart) and 1 Sn at 2.83 Å. The shortest Ga–Sn distance is 3.48 Å, Ga–Ge 3.50 Å, Ga–Ga 3.50 Å, Ge–Ge 3.59 Å and Sn–Ge 3.80 Å.", "DFT ends in this structure both from the starting structure and from a learned potential's guess.", "Formation energy: −0.594 eV per atom, from α-Ga (space group Cmce), grey Sn (space group Fd-3m), Ge (space group Fd-3m) and orthorhombic S₈ (space group Fddd).", "Magnetism: no moments survive from a start with parallel spins.", "Band gap (r²SCAN+D3): 1.55 eV, direct, at Γ."]}, "run_times": {"this_calculation": ["The learned potential PET-MAD, first guess at the structure, which DFT may not use (40 atoms): 12 s on 4 vCPUs (Intel Xeon).", "r²SCAN+D3 single point, 3 runs (40 atoms): from 24 s to 37 s (both of those: 15 k-points, spin-polarised) on 16 vCPUs, summing to 88 s.", "r²SCAN+D3 relaxation, 2 runs (40 atoms, 6 steps): 25 s (15 k-points) and 30 s (9 k-points) on 16 vCPUs (AMD EPYC).", "r²SCAN+D3 single point with band energies, 3 runs (40 atoms, 15 k-points): from 16 s (bands at 8 k-points) to 34 s (bands at 36 k-points) on 16 vCPUs (AMD EPYC), summing to 66 s.", "s-dftd3, D3 dispersion energies at several volumes (40 atoms): 1 s on 4 vCPUs (AMD EPYC).", "Together these used 57 vCPU-minutes."]}}